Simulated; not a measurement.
{"formula": "CaAl2SiO6", "space_group": "Cc", "property": "electric field gradients and quadrupole couplings", "method": {"name": "r²SCAN", "program": "dft", "known_error": "In our tests on 74 crystals, 83 quadrupole couplings of various elements lay typically 10% from the measured ones, and within 25% four times in five, though small ones can be far off."}, "notes": ["The gradients are for atoms at rest. Vzz is the tensor's principal value of largest size. A coupling is the size of eQVzz/h, for the isotope's tabulated quadrupole moment Q (Stone, IAEA, INDC(NDS)-0833, 2021). A site's number counts its element's sites in the structure's order.", "The remaining notes are on the crystal's structure and ground state.", "The gap in r²SCAN is typically 20 to 30% too narrow, by our tests."], "caution": "Some of these results are doubtful; see the notes after them.", "structure": {"cell": {"a": 9.631, "b": 8.631, "c": 5.268, "beta": 105.91}, "sites": [["Ca", "4a", 0, 0.1866, 0], ["Al", "4a", 0.0081, 0.4107, 0.5208], ["Al", "4a", 0.2972, 0.402, 0.9695], ["Si", "4a", 0.2223, 0.0963, 0.5418], ["O", "4a", 0.1065, 0.4266, 0.8833], ["O", "4a", 0.1402, 0.2576, 0.4626], ["O", "4a", 0.1626, 0.0111, 0.7714], ["O", "4a", 0.3737, 0.4742, 0.7329], ["O", "4a", 0.3719, 0.2226, 0.0802], ["O", "4a", 0.3973, 0.0898, 0.634]], "relaxed_in": "r²SCAN", "starting_structure": "a calculated one from the Materials Project"}, "values": {"sites": {"Ca": {"Vzz_1e21_V_per_m2": 4.03, "asymmetry": 0.48, "isotope": "43Ca", "quadrupole_coupling_size_MHz": 3.97, "highest_NQR_line_MHz": 0.83}, "Al1": {"Vzz_1e21_V_per_m2": -2.27, "asymmetry": 0.71, "Vzz_axis": "towards a neighbouring O", "isotope": "27Al", "quadrupole_coupling_size_MHz": 8.06, "highest_NQR_line_MHz": 2.24}, "Al2": {"Vzz_1e21_V_per_m2": -1.1, "asymmetry": 0.98, "isotope": "27Al", "quadrupole_coupling_size_MHz": 3.92, "highest_NQR_line_MHz": 1.04}, "Si": {"Vzz_1e21_V_per_m2": -4.08, "asymmetry": 0.28}, "O1": {"Vzz_1e21_V_per_m2": -3.73, "asymmetry": 0.41, "isotope": "17O", "quadrupole_coupling_size_MHz": 2.31, "highest_NQR_line_MHz": 0.671}, "O2": {"Vzz_1e21_V_per_m2": 6.9, "asymmetry": 0.24, "isotope": "17O", "quadrupole_coupling_size_MHz": 4.27, "highest_NQR_line_MHz": 1.27}, "O3": {"Vzz_1e21_V_per_m2": 8.65, "asymmetry": 0.17, "isotope": "17O", "quadrupole_coupling_size_MHz": 5.35, "highest_NQR_line_MHz": 1.6}, "O4": {"Vzz_1e21_V_per_m2": 1.73, "asymmetry": 0.9, "isotope": "17O", "quadrupole_coupling_size_MHz": 1.07, "highest_NQR_line_MHz": 0.288}, "O5": {"Vzz_1e21_V_per_m2": 4.35, "asymmetry": 0.19, "isotope": "17O", "quadrupole_coupling_size_MHz": 2.69, "highest_NQR_line_MHz": 0.802}, "O6": {"Vzz_1e21_V_per_m2": 5.5, "asymmetry": 0.59, "isotope": "17O", "quadrupole_coupling_size_MHz": 3.4, "highest_NQR_line_MHz": 0.964}}}, "ground_state": {"method": "r²SCAN", "program": "dft", "energy_above_hull_meV_per_atom": 56, "magnetic_order": "none"}, "notes_on_the_results": {"notes": ["By Löwdin's projections, Al1's p orbital along the axis of Vzz holds 0.43 electrons, and the two across it 0.41 each on average; Al2's p orbital along the axis of Vzz holds 0.42 electrons, and the two across it 0.41 each on average. These counts move charge from anions to cations, so they compare only between sites with like neighbours, and to about 0.03 electron. In our tests an imbalance of under 0.2 electron followed the gradient poorly.", "Where the asymmetry is near 1, Vzz's sign and axis say little.", "The remaining notes are on the crystal's structure and ground state.", "Another structure of this formula, one from the Materials Project in space group C2, lies 36 meV per atom below the crystal."]}, "run_times": {"this_property": ["r²SCAN single point with electric field gradients (20 atoms, 180 k-points): 6 s on 16 vCPUs (AMD EPYC).", "r²SCAN single point (20 atoms, 180 k-points): 13 s on 16 vCPUs (AMD EPYC).", "Together these used 5.1 vCPU-minutes."]}}